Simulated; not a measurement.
{"material": "amorphous Al₀.₈Y₀.₂O₁.₅ on Ge", "family": "amorphous insulators on silicon, germanium and other cubic channels", "design": {"channel": "Ge", "host": "Al", "guest": "Y", "share": 0.2, "nitrogen": 0}, "what": "one periodic stack of amorphous Al₀.₈Y₀.₂O₁.₅ and Ge(001), with two interfaces", "formula": "Al48Y12Ge88O106", "method": "A stack is periodic, with two abrupt interfaces on Ge(001), and has no native oxide, interlayer, hydrogen or fixed charge. The insulator has just enough extra anions to take the electrons of the faces' cut bonds. The insulator was melted and quenched between the faces by the learned potential PET-MAD, with every mass set to 25 u, under restraints that keep the channel whole, its back bonds free of anions, the anions apart and the film unpolarised. Then r²SCAN relaxed it for up to about eight steps at one k-point, with the channel's inner planes held, and lined up the two sides by the potentials at their atoms. The insulator's edges are medians over 6 cells of the glass alone, which PET-MAD quenched and r²SCAN relaxed. They are from PBE0 with 1/ε∞ of exact exchange, in one snapshot of PET-MAD's zero-point and 300 K vibrations. The channel's edges are HSE06's at r²SCAN's lattice, with the valence edge raised as spin–orbit coupling raises r²SCAN's. The code is our DFT code, but for the channel's lattice and spin–orbit shift and the glass's ε∞, which are VASP's.", "check_against_measurements": {"summary": "This method failed its check, against internal photoemission from one group on 12 channels and photoemission from seven groups on silicon. Between channels, a change in the insulator's conduction edge over the channel's valence edge was 0.68 eV off (root mean square), where 0.5 was allowed and predicting no change gives 0.70. A change of insulator was 0.69 eV off for electrons, against 0.64, and 0.87 for holes, against 0.92. Without silica, both were about twice as far off as predicting no change. Against internal photoemission, the conduction edges of insulators other than silica lay 0.5 eV too low on silicon, on average, and 0.5 eV too high on germanium. Barriers for holes were 0.7 eV too high on average, and Al₂O₃'s and HfO₂'s on silicon 0.9 to 2.3 eV too high. Nine of the alloy channels weren't compared, SiGe among them. The channel's gap, which the barrier for electrons subtracts, is unchecked, as are the density, the permittivity and the bonds.", "properties": {}}, "caveats": ["The potential feels no long-range field, and it sets where the ions near the interface end up, and so the interface's dipole. Melting eight pairs again in r²SCAN moved their mean barriers by up to 0.7 eV, and the standard errors leave that out.", "A stack has a gap if r²SCAN gives it over 0.3 eV at its one k-point. The others are averaged in, and the mean is unsound if they are the majority.", "By our own rule, a cell is partly crystallised if its cations' strongest Bragg peak is over half a perfect crystal's. Glassy ones have 0.15 to 0.4 of it, and some lie between.", "The hybrid's gaps of these glasses can miss those of real films by about 2 eV either way. Silica's is 9.9 eV against a measured 8.9 (Afanas'ev and Stesmans, 2000)."], "against_photoemission": "This very pair wasn't compared. In the check's Al₂O₃ on Ge, the insulator's conduction edge over the channel's valence edge is 0.58 eV above one group's measured value, and the barrier for holes is 0.48 eV above what follows from that group's gap of the insulator. This design may miss by another amount.", "this_stack": {"electron_barrier_ev": 3.809, "hole_barrier_ev": 2.466, "r2scan_gap_at_one_k_point_ev": 0.074}, "mean_of_all_stacks": {"electron_barrier_ev": 3.203, "hole_barrier_ev": 3.071, "percent_with_a_gap": 60.0}, "partly_crystallised": false, "strongest_bragg_peak_of_the_cations": 0.247, "mean_atom_of_the_channel_faces": {"bonds_to_insulator_anions": 2.125, "bonds_to_insulator_cations": 0.062, "bonds_along_the_face": 0.125, "share_with_under_four_bonds": 0.0}, "largest_force_left_ev_angstrom": 0.133, "quench_ps": 13.8, "structure_from_learned_potential": {"lattice_angstrom": [[11.361, 0.0, 0.0], [0.0, 11.361, 0.0], [0.0, 0.0, 32.553]], "sites_fractional": [["Ge", 0.0105, 0.0101, 0.4366], ["Ge", 0.2264, 0.2317, 0.4469], ["Ge", 0.0017, 0.513, 0.4405], ["Ge", 0.2582, 0.7203, 0.4346], ["Ge", 0.4825, 0.9679, 0.4475], ["Ge", 0.7708, 0.2738, 0.4418], ["Ge", 0.5137, 0.5174, 0.4298], ["Ge", 0.731, 0.7389, 0.4348], ["Ge", 0.1249, 0.3738, 0.3985], ["Ge", 0.3785, 0.1232, 0.4029], ["Ge", 0.1324, 0.8686, 0.3967], ["Ge", 0.3801, 0.6219, 0.3843], ["Ge", 0.6328, 0.3732, 0.3941], ["Ge", 0.8752, 0.1312, 0.3951], ["Ge", 0.6165, 0.879, 0.3946], ["Ge", 0.8737, 0.6247, 0.3932], ["Ge", 0.0009, 0.2531, 0.3508], ["Ge", 0.2534, 0.0026, 0.3533], ["Ge", 0.0019, 0.7521, 0.3512], ["Ge", 0.2454, 0.4927, 0.3491], ["Ge", 0.4992, 0.2469, 0.3534], ["Ge", 0.7494, 0.0026, 0.3516], ["Ge", 0.5035, 0.7556, 0.3471], ["Ge", 0.7517, 0.4986, 0.3494], ["Ge", 0.125, 0.125, 0.3054], ["Ge", 0.375, 0.375, 0.3054], ["Ge", 0.125, 0.625, 0.3054], ["Ge", 0.375, 0.875, 0.3054], ["Ge", 0.625, 0.125, 0.3054], ["Ge", 0.875, 0.375, 0.3054], ["Ge", 0.625, 0.625, 0.3054], ["Ge", 0.875, 0.875, 0.3054], ["Ge", 0.0, 0.0, 0.2617], ["Ge", 0.25, 0.25, 0.2617], ["Ge", 0.0, 0.5, 0.2617], ["Ge", 0.25, 0.75, 0.2617], ["Ge", 0.5, 0.0, 0.2617], ["Ge", 0.75, 0.25, 0.2617], ["Ge", 0.5, 0.5, 0.2617], ["Ge", 0.75, 0.75, 0.2617], ["Ge", 0.125, 0.375, 0.2181], ["Ge", 0.375, 0.125, 0.2181], ["Ge", 0.125, 0.875, 0.2181], ["Ge", 0.375, 0.625, 0.2181], ["Ge", 0.625, 0.375, 0.2181], ["Ge", 0.875, 0.125, 0.2181], ["Ge", 0.625, 0.875, 0.2181], ["Ge", 0.875, 0.625, 0.2181], ["Ge", 0.0, 0.25, 0.1745], ["Ge", 0.25, 0.0, 0.1745], ["Ge", 0.0, 0.75, 0.1745], ["Ge", 0.25, 0.5, 0.1745], ["Ge", 0.5, 0.25, 0.1745], ["Ge", 0.75, 0.0, 0.1745], ["Ge", 0.5, 0.75, 0.1745], ["Ge", 0.75, 0.5, 0.1745], ["Ge", 0.125, 0.125, 0.1309], ["Ge", 0.375, 0.375, 0.1309], ["Ge", 0.125, 0.625, 0.1309], ["Ge", 0.375, 0.875, 0.1309], ["Ge", 0.625, 0.125, 0.1309], ["Ge", 0.875, 0.375, 0.1309], ["Ge", 0.625, 0.625, 0.1309], ["Ge", 0.875, 0.875, 0.1309], ["Ge", 0.9996, 0.0055, 0.0871], ["Ge", 0.2512, 0.2484, 0.0881], ["Ge", 0.0072, 0.4961, 0.0853], ["Ge", 0.2477, 0.7519, 0.085], ["Ge", 0.5093, 0.9946, 0.0883], ["Ge", 0.7486, 0.2553, 0.0874], ["Ge", 0.4928, 0.513, 0.0888], ["Ge", 0.751, 0.7482, 0.086], ["Ge", 0.131, 0.366, 0.0413], ["Ge", 0.3904, 0.1302, 0.0488], ["Ge", 0.1364, 0.896, 0.0424], ["Ge", 0.3848, 0.64, 0.0395], ["Ge", 0.6321, 0.4015, 0.0497], ["Ge", 0.8761, 0.1342, 0.0437], ["Ge", 0.6126, 0.8594, 0.0408], ["Ge", 0.8887, 0.6308, 0.0432], ["Ge", 0.9984, 0.2508, 0.9899], ["Ge", 0.3062, 0.9878, 0.0028], ["Ge", 0.9916, 0.7859, 0.0025], ["Ge", 0.2878, 0.4745, 0.0015], ["Ge", 0.504, 0.277, 0.011], ["Ge", 0.7545, 0.9868, 0.0028], ["Ge", 0.4255, 0.8106, 0.988], ["Ge", 0.7369, 0.536, 0.0008], ["Al", 0.2848, 0.4098, 0.624], ["O", 0.3825, 0.0061, 0.627], ["Al", 0.2585, 0.6519, 0.9243], ["O", 0.8314, 0.3584, 0.547], ["O", 0.7872, 0.749, 0.641], ["O", 0.6112, 0.7511, 0.8787], ["O", 0.6665, 0.094, 0.7531], ["O", 0.4013, 0.373, 0.9864], ["Al", 0.1942, 0.3751, 0.5408], ["Al", 0.1225, 0.8112, 0.5663], ["Y", 0.5409, 0.0594, 0.9115], ["Al", 0.3867, 0.5609, 0.8467], ["Al", 0.3655, 0.6486, 0.681], ["Al", 0.64, 0.6305, 0.8459], ["Al", 0.9878, 0.3421, 0.8296], ["O", 0.4008, 0.114, 0.5511], ["O", 0.0446, 0.4615, 0.8018], ["Al", 0.7559, 0.81, 0.7738], ["Al", 0.7419, 0.1099, 0.7023], ["Al", 0.0168, 0.0189, 0.6949], ["O", 0.1757, 0.4575, 0.5892], ["O", 0.9533, 0.0045, 0.4871], ["Y", 0.0846, 0.105, 0.5262], ["O", 0.8611, 0.2063, 0.9613], ["O", 0.6453, 0.0139, 0.57], ["O", 0.2419, 0.8052, 0.6066], ["O", 0.582, 0.2764, 0.5646], ["O", 0.4831, 0.2342, 0.8982], ["Al", 0.1428, 0.3981, 0.9238], ["O", 0.6347, 0.0183, 0.8541], ["O", 0.6058, 0.2128, 0.976], ["O", 0.6126, 0.8915, 0.6526], ["Al", 0.1464, 0.8171, 0.6507], ["Al", 0.4321, 0.2586, 0.568], ["O", 0.2359, 0.5096, 0.9495], ["Y", 0.7149, 0.7848, 0.9337], ["O", 0.353, 0.5079, 0.6575], ["O", 0.8203, 0.8653, 0.5561], ["O", 0.472, 0.0504, 0.7892], ["O", 0.2246, 0.7408, 0.5293], ["O", 0.3583, 0.3856, 0.5461], ["Al", 0.1573, 0.1013, 0.84], ["O", 0.3147, 0.0501, 0.9521], ["Y", 0.2439, 0.1397, 0.6525], ["O", 0.0703, 0.2156, 0.8295], ["Al", 0.8965, 0.6402, 0.7959], ["Y", 0.6907, 0.3209, 0.7639], ["Y", 0.9823, 0.7382, 0.8936], ["Y", 0.7709, 0.0146, 0.5163], ["Al", 0.1267, 0.3022, 0.7063], ["O", 0.2283, 0.9969, 0.8069], ["O", 0.6965, 0.288, 0.9013], ["O", 0.9921, 0.3908, 0.7082], ["Al", 0.5023, 0.9972, 0.6616], ["Al", 0.466, 0.7963, 0.8897], ["Al", 0.7823, 0.2659, 0.8524], ["O", 0.0493, 0.7438, 0.9562], ["O", 0.3584, 0.2749, 0.6168], ["Al", 0.7289, 0.2806, 0.9524], ["O", 0.1077, 0.6486, 0.753], ["Y", 0.3729, 0.3887, 0.7184], ["Al", 0.0253, 0.7747, 0.734], ["Al", 0.5702, 0.3519, 0.8722], ["O", 0.5074, 0.6109, 0.8196], ["O", 0.7835, 0.9445, 0.8017], ["O", 0.5113, 0.8468, 0.9415], ["O", 0.1301, 0.1037, 0.4544], ["O", 0.338, 0.7779, 0.7725], ["O", 0.83, 0.6335, 0.911], ["O", 0.9295, 0.3243, 0.6271], ["Al", 0.6227, 0.9959, 0.7959], ["Al", 0.7923, 0.4833, 0.9024], ["Al", 0.7586, 0.5637, 0.7233], ["O", 0.8885, 0.5471, 0.7536], ["Y", 0.2692, 0.9248, 0.7406], ["O", 0.236, 0.271, 0.9198], ["Al", 0.6225, 0.5892, 0.5112], ["O", 0.3071, 0.1509, 0.8533], ["Al", 0.045, 0.4893, 0.7477], ["Al", 0.0535, 0.429, 0.6233], ["Al", 0.9223, 0.2639, 0.5765], ["O", 0.3652, 0.5826, 0.7338], ["O", 0.0134, 0.7367, 0.5305], ["O", 0.2078, 0.2601, 0.4997], ["O", 0.907, 0.7742, 0.7678], ["O", 0.9804, 0.5346, 0.4956], ["O", 0.7613, 0.4361, 0.9574], ["O", 0.0716, 0.2786, 0.5595], ["O", 0.0296, 0.3736, 0.9585], ["O", 0.7262, 0.208, 0.4896], ["O", 0.6712, 0.4444, 0.5041], ["O", 0.2794, 0.2279, 0.7076], ["Al", 0.3148, 0.93, 0.5855], ["O", 0.4793, 0.6237, 0.5298], ["Al", 0.6561, 0.7534, 0.6715], ["O", 0.4426, 0.4392, 0.4684], ["O", 0.4128, 0.4139, 0.8637], ["O", 0.2591, 0.5752, 0.8165], ["O", 0.7085, 0.0007, 0.9498], ["O", 0.6166, 0.634, 0.4569], ["O", 0.1195, 0.4279, 0.8734], ["O", 0.3016, 0.7469, 0.9628], ["Al", 0.8361, 0.4739, 0.5091], ["O", 0.5155, 0.6922, 0.6835], ["O", 0.8654, 0.3914, 0.459], ["O", 0.0227, 0.8036, 0.6096], ["O", 0.795, 0.8125, 0.4771], ["O", 0.0169, 0.7514, 0.6818], ["Al", 0.1174, 0.5533, 0.8416], ["O", 0.1877, 0.4176, 0.7386], ["O", 0.717, 0.7205, 0.723], ["O", 0.9828, 0.5592, 0.6287], ["O", 0.1111, 0.0509, 0.8915], ["O", 0.5702, 1.0, 0.4917], ["O", 0.5989, 0.1089, 0.6796], ["O", 0.6371, 0.2915, 0.8287], ["O", 0.7863, 0.256, 0.7051], ["O", 0.6523, 0.4994, 0.8762], ["O", 0.153, 0.6544, 0.8867], ["Y", 0.7757, 0.9375, 0.6149], ["O", 0.8578, 0.0168, 0.6826], ["Al", 0.1937, 0.1225, 0.9303], ["O", 0.4239, 0.8767, 0.5502], ["O", 0.4176, 0.0137, 0.7086], ["O", 0.3846, 0.6616, 0.8901], ["Al", 0.865, 0.3644, 0.6772], ["Al", 0.3698, 0.0216, 0.8282], ["Al", 0.8604, 0.7523, 0.5239], ["O", 0.3453, 0.6522, 0.4741], ["O", 0.2603, 0.7632, 0.6874], ["O", 0.1181, 0.6449, 0.4502], ["O", 0.8437, 0.1243, 0.8695], ["O", 0.8811, 0.3873, 0.8728], ["O", 0.9914, 0.6495, 0.8363], ["Y", 0.5273, 0.6814, 0.7554], ["Al", 0.9363, 0.6986, 0.6383], ["O", 0.3826, 0.8616, 0.4669], ["O", 0.0714, 0.9228, 0.7359], ["O", 0.0777, 0.1281, 0.9677], ["O", 0.6034, 0.8504, 0.7756], ["O", 0.8962, 0.1165, 0.5627], ["Al", 0.7879, 0.9882, 0.852], ["O", 0.853, 0.2943, 0.8042], ["O", 0.1357, 0.9714, 0.6616], ["Al", 0.1168, 0.6353, 0.5067], ["O", 0.2059, 0.506, 0.511], ["Al", 0.3458, 0.2783, 0.8802], ["O", 0.7788, 0.4903, 0.6787], ["Al", 0.6852, 0.3101, 0.5302], ["Al", 0.3771, 0.7623, 0.5143], ["Al", 0.5118, 0.1192, 0.7348], ["O", 0.7743, 0.6205, 0.5263], ["Al", 0.3668, 0.5117, 0.5086], ["O", 0.75, 0.6782, 0.8113], ["Al", 0.5108, 0.0098, 0.5435], ["O", 0.6383, 0.5081, 0.7516], ["O", 0.1614, 0.3482, 0.6536], ["Y", 0.9294, 0.0542, 0.9227], ["O", 0.0668, 0.162, 0.697], ["O", 0.8732, 0.8851, 0.9831], ["Al", 0.2589, 0.646, 0.7669], ["O", 0.6649, 0.6596, 0.9818], ["O", 0.4194, 0.9328, 0.8702], ["O", 0.5071, 0.2719, 0.7427], ["O", 0.8568, 0.8938, 0.8897], ["O", 0.1738, 0.9686, 0.5605]]}, "structure_after_r2scan": {"lattice_angstrom": [[11.361, 0.0, 0.0], [0.0, 11.361, 0.0], [0.0, 0.0, 32.553]], "sites_fractional": [["Ge", 0.0073, 0.0093, 0.4342], ["Ge", 0.2217, 0.2284, 0.4455], ["Ge", 0.0032, 0.5153, 0.4376], ["Ge", 0.2588, 0.7231, 0.4336], ["Ge", 0.4759, 0.9614, 0.4451], ["Ge", 0.767, 0.2705, 0.4392], ["Ge", 0.5101, 0.5163, 0.4275], ["Ge", 0.7267, 0.7361, 0.4334], ["Ge", 0.1243, 0.3729, 0.3978], ["Ge", 0.3752, 0.1221, 0.4025], ["Ge", 0.1277, 0.8675, 0.3953], ["Ge", 0.378, 0.6244, 0.3828], ["Ge", 0.6293, 0.3712, 0.3922], ["Ge", 0.8722, 0.1298, 0.3931], ["Ge", 0.6142, 0.8767, 0.3931], ["Ge", 0.8706, 0.6235, 0.3922], ["Ge", 0.001, 0.2524, 0.3505], ["Ge", 0.2513, 0.0013, 0.353], ["Ge", 0.9996, 0.7501, 0.3503], ["Ge", 0.2443, 0.492, 0.3489], ["Ge", 0.4966, 0.2449, 0.3525], ["Ge", 0.7475, 0.0006, 0.3507], ["Ge", 0.5031, 0.7547, 0.3461], ["Ge", 0.75, 0.4971, 0.3488], ["Ge", 0.125, 0.125, 0.3054], ["Ge", 0.375, 0.375, 0.3054], ["Ge", 0.125, 0.625, 0.3054], ["Ge", 0.375, 0.875, 0.3054], ["Ge", 0.625, 0.125, 0.3054], ["Ge", 0.875, 0.375, 0.3054], ["Ge", 0.625, 0.625, 0.3054], ["Ge", 0.875, 0.875, 0.3054], ["Ge", 0.0, 0.0, 0.2617], ["Ge", 0.25, 0.25, 0.2617], ["Ge", 0.0, 0.5, 0.2617], ["Ge", 0.25, 0.75, 0.2617], ["Ge", 0.5, 0.0, 0.2617], ["Ge", 0.75, 0.25, 0.2617], ["Ge", 0.5, 0.5, 0.2617], ["Ge", 0.75, 0.75, 0.2617], ["Ge", 0.125, 0.375, 0.2181], ["Ge", 0.375, 0.125, 0.2181], ["Ge", 0.125, 0.875, 0.2181], ["Ge", 0.375, 0.625, 0.2181], ["Ge", 0.625, 0.375, 0.2181], ["Ge", 0.875, 0.125, 0.2181], ["Ge", 0.625, 0.875, 0.2181], ["Ge", 0.875, 0.625, 0.2181], ["Ge", 0.0, 0.25, 0.1745], ["Ge", 0.25, 0.0, 0.1745], ["Ge", 0.0, 0.75, 0.1745], ["Ge", 0.25, 0.5, 0.1745], ["Ge", 0.5, 0.25, 0.1745], ["Ge", 0.75, 0.0, 0.1745], ["Ge", 0.5, 0.75, 0.1745], ["Ge", 0.75, 0.5, 0.1745], ["Ge", 0.125, 0.125, 0.1309], ["Ge", 0.375, 0.375, 0.1309], ["Ge", 0.125, 0.625, 0.1309], ["Ge", 0.375, 0.875, 0.1309], ["Ge", 0.625, 0.125, 0.1309], ["Ge", 0.875, 0.375, 0.1309], ["Ge", 0.625, 0.625, 0.1309], ["Ge", 0.875, 0.875, 0.1309], ["Ge", 0.9995, 0.0047, 0.0867], ["Ge", 0.249, 0.2494, 0.0879], ["Ge", 0.007, 0.4956, 0.0851], ["Ge", 0.2484, 0.7496, 0.0848], ["Ge", 0.5084, 0.9945, 0.0881], ["Ge", 0.7493, 0.2528, 0.0874], ["Ge", 0.4938, 0.5114, 0.0881], ["Ge", 0.7498, 0.7479, 0.0853], ["Ge", 0.1242, 0.3603, 0.0399], ["Ge", 0.3841, 0.1266, 0.0483], ["Ge", 0.1335, 0.8911, 0.0415], ["Ge", 0.3803, 0.6333, 0.0376], ["Ge", 0.6283, 0.3934, 0.0486], ["Ge", 0.8725, 0.1292, 0.0424], ["Ge", 0.6086, 0.8562, 0.0401], ["Ge", 0.8841, 0.6259, 0.0415], ["Ge", 0.9895, 0.2421, 0.9882], ["Ge", 0.3022, 0.9822, 0.0018], ["Ge", 0.9881, 0.7815, 0.0013], ["Ge", 0.2825, 0.4656, 0.0001], ["Ge", 0.4972, 0.2712, 0.0099], ["Ge", 0.7511, 0.9796, 0.0016], ["Ge", 0.4195, 0.8028, 0.9867], ["Ge", 0.7307, 0.5269, 0.9994], ["Al", 0.2755, 0.3884, 0.6257], ["O", 0.3779, 0.9925, 0.6226], ["Al", 0.2519, 0.644, 0.9237], ["O", 0.824, 0.3524, 0.5424], ["O", 0.7751, 0.7311, 0.6374], ["O", 0.6044, 0.7403, 0.8769], ["O", 0.6606, 0.0701, 0.7515], ["O", 0.3953, 0.3654, 0.984], ["Al", 0.1908, 0.3711, 0.5401], ["Al", 0.1129, 0.8016, 0.5641], ["Y", 0.5404, 0.0553, 0.9099], ["Al", 0.3772, 0.5517, 0.8457], ["Al", 0.3535, 0.6268, 0.6807], ["Al", 0.6323, 0.6161, 0.8455], ["Al", 0.9787, 0.3365, 0.8308], ["O", 0.397, 0.1097, 0.5431], ["O", 0.0158, 0.4662, 0.8017], ["Al", 0.7515, 0.7838, 0.7756], ["Al", 0.735, 0.0915, 0.7013], ["Al", 0.0096, 0.0005, 0.6925], ["O", 0.1772, 0.4476, 0.5889], ["O", 0.9497, 0.0003, 0.4839], ["Y", 0.0798, 0.1, 0.5253], ["O", 0.854, 0.1982, 0.9589], ["O", 0.6376, 0.0045, 0.5674], ["O", 0.2318, 0.7896, 0.6032], ["O", 0.5756, 0.2712, 0.5613], ["O", 0.4714, 0.2259, 0.8973], ["Al", 0.1331, 0.3913, 0.922], ["O", 0.6292, 0.0078, 0.8513], ["O", 0.596, 0.2049, 0.9744], ["O", 0.5977, 0.8686, 0.6494], ["Al", 0.1365, 0.7978, 0.6482], ["Al", 0.4253, 0.2498, 0.5638], ["O", 0.2301, 0.5003, 0.9477], ["Y", 0.7073, 0.7769, 0.9326], ["O", 0.3438, 0.4823, 0.6599], ["O", 0.8149, 0.8595, 0.5545], ["O", 0.4637, 0.0259, 0.7863], ["O", 0.218, 0.7354, 0.5256], ["O", 0.3552, 0.3765, 0.5406], ["Al", 0.1498, 0.0971, 0.8382], ["O", 0.3061, 0.0429, 0.9511], ["Y", 0.2391, 0.1199, 0.6511], ["O", 0.0689, 0.2151, 0.8261], ["Al", 0.8984, 0.6083, 0.7944], ["Y", 0.6838, 0.3049, 0.7632], ["Y", 0.9749, 0.7317, 0.8925], ["Y", 0.7666, 0.0092, 0.5159], ["Al", 0.1194, 0.2851, 0.704], ["O", 0.2185, 0.9883, 0.8055], ["O", 0.6844, 0.2633, 0.9], ["O", 0.9844, 0.3744, 0.7036], ["Al", 0.492, 0.9781, 0.6597], ["Al", 0.4597, 0.7877, 0.8889], ["Al", 0.7726, 0.2536, 0.8516], ["O", 0.0447, 0.739, 0.9549], ["O", 0.3437, 0.2565, 0.6108], ["Al", 0.7204, 0.2694, 0.9509], ["O", 0.0979, 0.6269, 0.7488], ["Y", 0.367, 0.3717, 0.7235], ["Al", 0.0141, 0.7525, 0.7307], ["Al", 0.5608, 0.3404, 0.8719], ["O", 0.5002, 0.596, 0.8184], ["O", 0.7787, 0.9215, 0.8015], ["O", 0.5069, 0.8376, 0.9403], ["O", 0.1292, 0.0993, 0.4503], ["O", 0.3234, 0.7644, 0.7705], ["O", 0.8233, 0.6254, 0.9095], ["O", 0.917, 0.3109, 0.6239], ["Al", 0.6167, 0.9727, 0.7947], ["Al", 0.7842, 0.4766, 0.9024], ["Al", 0.7453, 0.5438, 0.72], ["O", 0.8741, 0.5239, 0.7493], ["Y", 0.2569, 0.9134, 0.7414], ["O", 0.2242, 0.2629, 0.9168], ["Al", 0.6182, 0.5835, 0.5092], ["O", 0.3018, 0.1438, 0.8497], ["Al", 0.0318, 0.4694, 0.7452], ["Al", 0.0454, 0.4137, 0.6196], ["Al", 0.9129, 0.2589, 0.573], ["O", 0.3528, 0.567, 0.7338], ["O", 0.0073, 0.7313, 0.5267], ["O", 0.1971, 0.2565, 0.4975], ["O", 0.8972, 0.7456, 0.7643], ["O", 0.9763, 0.5299, 0.4919], ["O", 0.7518, 0.4253, 0.9556], ["O", 0.0627, 0.2787, 0.5571], ["O", 0.0223, 0.3659, 0.9574], ["O", 0.7164, 0.2028, 0.4854], ["O", 0.6644, 0.4392, 0.4993], ["O", 0.2769, 0.2218, 0.7022], ["Al", 0.3058, 0.9129, 0.5836], ["O", 0.4747, 0.6167, 0.5268], ["Al", 0.6435, 0.7313, 0.6692], ["O", 0.435, 0.4343, 0.4638], ["O", 0.4024, 0.4042, 0.8616], ["O", 0.2476, 0.5634, 0.8157], ["O", 0.7044, 0.9945, 0.9487], ["O", 0.6117, 0.6317, 0.4546], ["O", 0.1, 0.4202, 0.8715], ["O", 0.2961, 0.7421, 0.9607], ["Al", 0.8312, 0.4684, 0.5052], ["O", 0.5029, 0.671, 0.6812], ["O", 0.859, 0.3898, 0.4547], ["O", 0.0127, 0.7873, 0.6065], ["O", 0.79, 0.8081, 0.4755], ["O", 0.0061, 0.7301, 0.6782], ["Al", 0.1071, 0.5507, 0.8419], ["O", 0.1725, 0.3933, 0.7403], ["O", 0.7037, 0.6987, 0.72], ["O", 0.9724, 0.5442, 0.6203], ["O", 0.1038, 0.0455, 0.8893], ["O", 0.564, 0.9865, 0.4889], ["O", 0.593, 0.0848, 0.678], ["O", 0.6279, 0.2837, 0.8276], ["O", 0.7773, 0.2385, 0.703], ["O", 0.6422, 0.4862, 0.8771], ["O", 0.145, 0.6426, 0.887], ["Y", 0.7609, 0.9198, 0.6148], ["O", 0.8507, 0.001, 0.6792], ["Al", 0.1849, 0.1147, 0.9291], ["O", 0.4159, 0.868, 0.5469], ["O", 0.4031, 0.9999, 0.7052], ["O", 0.3762, 0.6539, 0.8884], ["Al", 0.8537, 0.3479, 0.6746], ["Al", 0.362, 0.0103, 0.8269], ["Al", 0.8546, 0.7469, 0.5225], ["O", 0.3419, 0.6443, 0.4714], ["O", 0.249, 0.7417, 0.6833], ["O", 0.1161, 0.6442, 0.4475], ["O", 0.8394, 0.1122, 0.8671], ["O", 0.8674, 0.3766, 0.8728], ["O", 0.9914, 0.657, 0.8337], ["Y", 0.5191, 0.6614, 0.7536], ["Al", 0.9256, 0.6809, 0.6346], ["O", 0.3722, 0.8522, 0.462], ["O", 0.0618, 0.9006, 0.7324], ["O", 0.0699, 0.1196, 0.9661], ["O", 0.5988, 0.8256, 0.7761], ["O", 0.8933, 0.1135, 0.5565], ["Al", 0.7824, 0.976, 0.8506], ["O", 0.8459, 0.2838, 0.804], ["O", 0.1246, 0.9541, 0.6573], ["Al", 0.1116, 0.6295, 0.5044], ["O", 0.2001, 0.5003, 0.5088], ["Al", 0.3361, 0.2694, 0.8784], ["O", 0.7683, 0.4739, 0.6745], ["Al", 0.677, 0.3058, 0.5265], ["Al", 0.3715, 0.7512, 0.5127], ["Al", 0.5055, 0.0965, 0.7336], ["O", 0.7699, 0.6142, 0.5227], ["Al", 0.3612, 0.5028, 0.5058], ["O", 0.7476, 0.6497, 0.8107], ["Al", 0.5031, 0.0015, 0.541], ["O", 0.6233, 0.4862, 0.7473], ["O", 0.1466, 0.3268, 0.6501], ["Y", 0.9215, 0.0445, 0.922], ["O", 0.0667, 0.1404, 0.6976], ["O", 0.8712, 0.8822, 0.9814], ["Al", 0.246, 0.632, 0.766], ["O", 0.6582, 0.6479, 0.9793], ["O", 0.4129, 0.9237, 0.8688], ["O", 0.5014, 0.2484, 0.7421], ["O", 0.8476, 0.8839, 0.8892], ["O", 0.167, 0.9588, 0.558]]}, "definitions": "The barrier for holes is the channel's valence edge less the insulator's, and that for electrons is the insulator's conduction edge less the channel's. By our own rule, the glass's valence edge passes over one filled level for every 20 anions, which in oxides usually puts it 0.2 to 0.7 eV under the highest, and with nitrogen can put it further. Its conduction edge passes over up to as many empty levels that are spread over fewer than ten atoms.", "run_times": ["r²SCAN and HSE06 on the channel's crystal in our DFT code (8 atoms): 44 s on 16 vCPUs (Intel Xeon).", "melt, quench and vibrations of the glass with PET-MAD, 6 runs (115 atoms): 1,023 to 2,769 s each on 4 vCPUs (AMD EPYC, Intel Xeon).", "r²SCAN relaxation of the glass in our DFT code, 6 runs (115 atoms): 111 to 410 s each on 16 vCPUs (AMD EPYC, Intel Xeon).", "levels of the glass in our DFT code, once with HSE06 and twice with dielectric-dependent PBE0, 6 runs (115 atoms): 162 to 197 s each on 16 vCPUs (AMD EPYC).", "melt and quench of the insulator on the channel with PET-MAD, 10 runs (254 atoms): 640 to 1,597 s each on 16 vCPUs (AMD EPYC, Intel Xeon).", "r²SCAN relaxation of the stack in our DFT code, 10 runs (254 atoms): 214 to 675 s each on 16 vCPUs (AMD EPYC)."]}